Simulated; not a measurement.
{"formula": "CuInS2", "space_group": "I-42d", "property": "the gap and the moments in a hybrid functional", "method": {"name": "a hybrid functional, starting from the crystal as relaxed in r²SCAN", "program": "dft", "settings": {"hybrid": "r2SCANh"}, "run_in": "r²SCANh", "as_run": ["The DFT code calculated the crystal as relaxed in r²SCAN, with no atom moved, in r²SCANh, which has 10% exact exchange at every range, with the rest of exchange and correlation from r²SCAN."], "in_general": "Bands and any moments are made self-consistent in the hybrid from the ground state's magnetic order, with atoms held and without spin–orbit coupling. The less a crystal screens, the more exact exchange it needs. In our tests against 125 nonmagnetic solids' measured gaps, HSE06 was mostly nearer where PBE0 gave under 5 eV, which averaged 0.5 too wide. PBE0 was nearer above. Beyond 6.5 eV both fell short. The DFT code gives the levels and the moments, and our own scripts find the band edges among them."}, "notes": ["The DFT code calculated the crystal as relaxed in r²SCAN, with no atom moved, in r²SCANh, which has 10% exact exchange at every range, with the rest of exchange and correlation from r²SCAN."], "values": {"band_gap_by_r²SCANh_in_eV": 1.02}, "structure": {"cell": {"a": 5.521, "c": 11.132}, "sites": [["Cu", "4a", 0, 0, 0], ["In", "4b", 0, 0, 0.5], ["S", "8d", 0.2217, 0.25, 0.125]], "relaxed_in": "r²SCAN", "starting_structure": "a measured one from the Crystallography Open Database"}, "notes_on_the_results": {"notes": ["Band gap (r²SCANh): 1.02 eV, direct, at Γ. r²SCAN's own gap is 0.36 eV, and direct."]}, "run_times": {"this_calculation": ["r²SCANh single point (8 atoms, 5×5×5 k-mesh): 21 s on 16 vCPUs (AMD EPYC).", "r²SCANh single point with band energies (8 atoms, 5×5×5 k-mesh, bands at 2 k-points): 68 s on 16 vCPUs (Intel Xeon).", "Together these used 24 vCPU-minutes."]}}